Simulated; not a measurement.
{"what": "The passage of one Ir atom through graphene with a four-atom hole (one C and its three neighbours) whose 6 rim atoms each carry one H.", "series": ["Metals through graphene with a four-atom hole (one C and its three neighbours) whose 6 rim atoms each carry one H (the metal changes)", "Ir through openings in graphene (the opening changes)"], "method": "Plane-wave PAW DFT in our DFT code, with a smooth cutoff about 570 eV, Gaussian smearing of 0.05 eV, a dipole correction and a search for lower electronic states at each minimum and top. Structures, and every value that names no other method, are from r²SCAN+rVV10 on a shifted 2×2 k-mesh, at its own lattice constant. The values of HSE06+rVV10, rev-vdW-DF2, RPBE are single points at those structures, and not their own minima or saddles. HSE06's rVV10 has our DFT code's own fitted damping. RPBE has no dispersion. Each value under energies includes the change that r²SCAN+rVV10 gave on a shifted 4×4 k-mesh. The periodic cell is neutral, with one guest, and the sheet free-standing, with no substrate, metal film or field. Energies are static, with no zero-point or thermal terms, and with collinear spin and no spin–orbit coupling.", "search": "The learned potential PET-MAD-S 1.6 proposed the structures: it dropped the atom on up to ten spots of each face (or of one, where they're alike) and put it at 16 random places in the sheet, all within 3.0 Å of the defect's middle, and relaxed 2 ways through, of which 1 had its minima relaxed in DFT. The minima and tops given here were then relaxed in r²SCAN+rVV10, with every atom free and the cell fixed, the tops by a climbing elastic band. The atom was also dropped into the widest channel in r²SCAN+rVV10 itself. The path is the lowest over all those hops, which may be joined through copies by symmetry. Hops that looked far lower than the highest weren't climbed. No path was tried on which the atom stays behind in place of one of the sheet's, so a lower route may exist.", "lab_check": "The barriers are unchecked, as we found no measured one for a metal's passage through a known opening. Against related measurements, mostly on supported sheets or bulk crystals, r²SCAN+rVV10 missed two of our marks. Taking a top under the free atom's energy plus 0.3 eV as passable, it gave 4 of 5 reported outcomes (3 of them inferred with DFT's help), but not the only one that was blocked, Au at bilayer silica. For K on graphene it gave a binding 46% (0.46 eV) stronger, and a height just over 7% lower, than those on graphite, against marks of 25% and 7%. It met our marks on 6 bond lengths in graphene's holes (1.2% off on average; 4 are EXAFS fits of N-doped carbon powders) and on adatoms' sites and magnetism (5 of 6 right, but not Co's site).", "known_errors": "The search can miss a lower path or minimum. A second one, with other random starts and twice the effort, moved 5 of 58 random cases' barriers by over 0.1 eV: one down by 0.4 eV (53%), and four up by 8 to 14%. Another learned potential led DFT to a barrier over 0.1 eV lower in 2 of 27 (by 4 to 5%), and to such a deeper minimum in 1 of 28 (by 7% of its binding). Cells about twice as large moved 10 barriers by 0.05 eV on average (1.5% of their mean, but 45% of the smallest), and their binding energies by up to 7%, though the cases that depend most on the k-mesh weren't among them. In 4 cases VASP, on the same structures, differed by up to 0.02 eV in the barrier (at most 8%) and up to 0.13 eV in the binding energy (29% of that one).", "definitions": "A minimum counts if the guest has pulled none of the sheet's atoms from its place and lies within 3.8 Å of the defect's axis, or else only where no other was found. A landing is the lowest such one that an atom dropped from that side relaxed into, which can lie within the sheet, or at which the proposed paths stopped at over 0.5 Å from the middle on that side, if the way from there has the same top. A barrier is the path's top over that landing, so it leaves out the energy to get away again afterwards. The binding energy is the free atom's and the empty sheet's, less that of the deepest minimum that counts, which needn't lie on the path. A height is over the sheet's middle plane, as that lies about the atom. The solid metal is fcc Ir.", "empty_sheet": {"cell": "C68H6", "unstrained_lattice_constant_A": 2.455, "faces_are_alike": true, "widest_straight_channel_radius_to_the_nuclei_A": 1.66, "buckling_A": 1.85, "cell_moment_muB": {"r²SCAN+rVV10": 2.0, "HSE06+rVV10": 2.0, "rev-vdW-DF2": 2.0, "RPBE": 2.0}, "work_function_of_the_upper_face_eV": 4.23, "about": "This is the lowest form that was found from starts near the plain cut. One whose atoms have hopped to other sites could be lower.", "largest_move_as_the_opening_relaxed_A": 1.59}, "free_atom_moment_muB": {"r²SCAN+rVV10": 3.0, "HSE06+rVV10": 3.0, "rev-vdW-DF2": 3.0, "RPBE": 3.0}, "outcome": "A trap lies on the path, out of which the atom has to climb about 2.5 eV in r²SCAN+rVV10, more than the barrier from above. In r²SCAN+rVV10 the opening holds the atom 1.9 eV more tightly than the perfect sheet does, so getting away costs more than passing.", "energies": {"barrier_from_above_eV": {"r²SCAN+rVV10": 1.36, "HSE06+rVV10": 1.49, "rev-vdW-DF2": 1.27, "RPBE": 1.37}, "binding_energy_eV": {"r²SCAN+rVV10": 3.05, "HSE06+rVV10": 2.98, "rev-vdW-DF2": 3.51, "RPBE": 2.51}, "top_over_the_free_atom_eV": {"r²SCAN+rVV10": -1.69, "HSE06+rVV10": -1.49, "rev-vdW-DF2": -2.24, "RPBE": -1.13}, "deepest_minimum_over_the_solid_metal_eV": {"r²SCAN+rVV10": 4.53}, "top_over_the_solid_metal_eV": {"r²SCAN+rVV10": 5.89}, "deepest_minimum_over_an_adatom_on_the_perfect_sheet_eV": {"r²SCAN+rVV10": -1.86, "HSE06+rVV10": -1.81, "rev-vdW-DF2": -2.01, "RPBE": -1.86}, "top_over_an_adatom_on_the_perfect_sheet_eV": {"r²SCAN+rVV10": -0.5, "HSE06+rVV10": -0.31, "rev-vdW-DF2": -0.74, "RPBE": -0.48}}, "agreement": {"barrier_from_above": "The 4 functionals span 0.22 eV (16% of r²SCAN+rVV10's value), and agree on the sign.", "binding_energy": "The 4 functionals span 1.00 eV (33% of r²SCAN+rVV10's value), and agree on the sign.", "top_over_the_free_atom": "The 4 functionals span 1.11 eV (66% of r²SCAN+rVV10's value), and agree on the sign."}, "landing_from_above": {"height_A": 1.3, "nearest_neighbours_A": {"C": [2.01, 2.01]}, "guest_hirshfeld_moment_muB": 0.81, "guest_bader_charge_e": 0.22, "largest_move_of_a_sheet_atom_A": 1.97, "cell_moment_muB": {"r²SCAN+rVV10": 1.0, "HSE06+rVV10": 1.0, "rev-vdW-DF2": 1.0, "RPBE": 1.0}, "work_function_of_the_upper_face_eV": 4.19}, "top_of_the_path": {"height_A": -0.18, "nearest_neighbours_A": {"H": [1.63, 1.9], "C": [1.99, 2.1, 2.18]}, "guest_hirshfeld_moment_muB": 0.0, "guest_bader_charge_e": 0.29, "largest_move_of_a_sheet_atom_A": 2.49, "cell_moment_muB": {"r²SCAN+rVV10": 0.0, "HSE06+rVV10": 0.0, "rev-vdW-DF2": 0.0, "RPBE": 0.0}, "about_the_moments": "On the finer k-mesh r²SCAN+rVV10 gives the cell 0.76 μB, so these moments, and the splitting of any levels, come partly from the coarser one.", "work_function_of_the_upper_face_eV": 4.44, "energy_of_bending_the_sheet_alone_eV": 4.53}, "lower_minimum_with_an_atom_of_the_sheet_out_of_its_place": {"under_the_deepest_that_counts_eV": 1.16, "height_A": 1.45, "from_the_axis_A": 1.74, "nearest_neighbours_A": {"H": [1.57], "C": [1.9, 2.02]}, "sheet_bonds_opened": ["C–H from 1.08 to 2.64 Å"]}, "path": {"about": "From above to below, in r²SCAN+rVV10, without the finer mesh. Energies count from the landing from above, and the images' include the smearing's entropy.", "steps": [{"minimum_eV": 0.0, "height_A": 1.3, "nearest_neighbours_A": {"C": [2.01, 2.01]}}, {"hop": "climbed", "top_eV": 0.32, "images_height_A": [1.3, 0.95, 0.7, 0.16, -0.21, -0.23, -0.3, -0.24, -0.11], "images_eV": [0.0, 0.09, 0.18, 0.32, 0.27, 0.16, -0.51, -0.89, -0.91], "images_cell_moment_muB": [1.0, 1.0, 1.0, 1.0, 1.0, 1.0, 1.0, 1.0, 1.0]}, {"minimum_eV": -0.91, "height_A": -0.11, "nearest_neighbours_A": {"H": [1.54], "C": [1.91, 1.97]}}, {"hop": "climbed", "top_eV": -0.82, "images_height_A": [-0.11, 0.48, 1.19, 1.48, 1.51, 1.45], "images_eV": [-0.91, -0.82, -0.98, -1.08, -0.97, -1.16], "images_cell_moment_muB": [1.0, 1.0, 1.0, 1.0, 1.0, 1.0], "its_dips_relaxed": [{"minimum_eV": -1.12, "height_A": 1.44, "nearest_neighbours_A": {"H": [1.57], "C": [1.89, 2.01]}}]}, {"minimum_eV": -1.16, "height_A": 1.45, "nearest_neighbours_A": {"H": [1.57], "C": [1.9, 2.02]}}, {"hop": "climbed", "top_eV": 1.38, "images_height_A": [1.45, 1.21, 0.64, -0.24, -0.18, 0.14, 0.36, 0.19, 0.11], "images_eV": [-1.16, -0.91, -0.64, 0.34, 1.38, -0.78, -0.73, 0.34, -0.89], "images_cell_moment_muB": [1.0, 1.0, 1.0, 1.0, 0.0, 1.0, 1.0, 1.0, 1.0], "its_dips_relaxed": [{"minimum_eV": -0.91, "height_A": 0.11, "nearest_neighbours_A": {"H": [1.54], "C": [1.91, 1.97]}}]}, {"minimum_eV": -0.91, "height_A": 0.11, "nearest_neighbours_A": {"H": [1.54], "C": [1.91, 1.97]}}, {"hop": "climbed", "top_eV": 0.39, "images_height_A": [0.11, 0.09, 0.22, -0.16, -1.3], "images_eV": [-0.89, -0.9, -0.09, 0.39, 0.09], "images_cell_moment_muB": [1.0, 1.0, 1.0, 1.0, 1.0]}, {"minimum_eV": 0.0, "height_A": -1.3, "nearest_neighbours_A": {"C": [2.01, 2.01]}}], "crosses_this_far_from_the_axis_A": 0.9}, "structures": {"about": "Cartesian positions in Å, from r²SCAN+rVV10, of the guest and of 24 of the sheet's atoms about its way.", "cell": [[14.728, 0.0, 0.0], [-7.364, 12.755, 0.0], [0.0, 0.0, 14.0]], "empty": ["C -1.37 2.21 0.92", "C -1.26 3.55 0.54", "C 1.23 -2.29 -0.92", "C 2.45 -2.87 -0.54", "C 2.52 0.05 -0.02", "C 3.68 -0.70 -0.20", "C 1.30 2.16 0.02", "C 2.51 1.45 0.00", "C -0.01 4.25 0.35", "C 1.24 3.54 0.20", "C 3.73 2.15 0.00", "C -3.67 -0.69 0.25", "C -2.43 -2.83 -0.25", "C -2.55 0.05 0.67", "C -3.72 2.15 0.33", "C -2.54 1.46 0.68", "C -1.23 -2.23 -0.67", "C -0.01 -2.93 -0.68", "H -1.23 -1.19 -0.97", "H -1.65 -0.47 0.97", "H -0.54 1.70 1.38", "H 0.41 1.59 -0.18", "H 1.58 -0.44 0.17", "H 1.20 -1.31 -1.38"], "landing_from_above": ["Ir 1.64 -0.95 0.72", "C -1.32 2.18 0.76", "C -1.24 3.53 0.42", "C 1.18 -2.20 -0.78", "C 2.47 -2.89 -0.53", "C 2.50 0.08 -0.78", "C 3.73 -0.69 -0.54", "C 1.31 2.20 -0.42", "C 2.50 1.50 -0.44", "C 0.00 4.23 0.21", "C 1.23 3.55 -0.01", "C 3.71 2.15 -0.14", "C -3.68 -0.69 0.42", "C -2.46 -2.84 -0.01", "C -2.55 0.05 0.76", "C -3.72 2.15 0.39", "C -2.52 1.46 0.68", "C -1.25 -2.23 -0.42", "C -0.05 -2.92 -0.44", "H -1.25 -1.20 -0.74", "H -1.64 -0.45 1.05", "H -0.43 1.64 1.06", "H 0.41 1.68 -0.74", "H 1.99 -0.11 -1.72", "H 1.09 -1.67 -1.72"], "top_of_the_path": ["Ir 0.32 0.74 0.21", "C -1.28 2.05 0.55", "C -1.22 3.50 0.45", "C 1.22 -2.30 -0.90", "C 2.42 -2.87 -0.48", "C 2.42 0.15 0.28", "C 3.59 -0.66 -0.05", "C 1.41 2.18 1.04", "C 2.64 1.49 0.65", "C 0.02 4.24 0.47", "C 1.28 3.59 0.61", "C 3.80 2.18 0.40", "C -3.72 -0.73 -0.06", "C -2.45 -2.86 -0.47", "C -2.59 -0.01 0.33", "C -3.71 2.11 0.05", "C -2.54 1.38 0.31", "C -1.25 -2.28 -0.86", "C -0.02 -2.95 -0.75", "H -1.23 -1.25 -1.21", "H -1.71 -0.54 0.67", "H -0.83 1.54 1.49", "H 1.23 2.10 2.12", "H 1.50 0.11 -0.73", "H 1.21 -1.33 -1.36"]}, "run_times": ["relaxation with r²SCAN+rVV10 in our DFT code (2 atoms): 4 s on 8 vCPUs (AMD EPYC).", "starting structures, relaxed by the learned potential PET-MAD-S 1.6 (74 atoms): 132 s on 4 vCPUs (AMD EPYC).", "r²SCAN+rVV10 relaxations in our DFT code, with searches for lower electronic states, 21 runs (74 to 75 atoms): 237 to 1,144 s each on 16 vCPUs (AMD EPYC, Intel Xeon).", "a search for resting places and paths, by the learned potential PET-MAD-S 1.6 (75 atoms): 2,014 s on 8 vCPUs (AMD EPYC).", "r²SCAN+rVV10 climbing elastic band in our DFT code, with a search for lower electronic states at its top, 4 runs (75 atoms): 1,322 to 2,740 s each on 16 vCPUs (AMD EPYC).", "single points in our DFT code, with searches for lower electronic states, by r²SCAN+rVV10, rev-vdW-DF2, RPBE, 4 runs (1 to 75 atoms): 139 to 842 s each on 16 vCPUs (AMD EPYC, Intel Xeon).", "HSE06+rVV10 single point in our DFT code, started from r²SCAN+rVV10's, with searches for lower electronic states, 4 runs (1 to 75 atoms): 32 to 46 s each on one H200.", "single points in our DFT code, with searches for lower electronic states, by r²SCAN+rVV10 (74 atoms): 174 s on 16 vCPUs (AMD EPYC).", "r²SCAN+rVV10 relaxation of the solid metal in our DFT code (1 atoms): 9 s on 8 vCPUs (AMD EPYC)."]}